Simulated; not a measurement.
{"formula": "Pt7Ag6", "space_group": "R-3m", "property": "Bader charges", "method": {"name": "r²SCAN, with Bader's analysis of the density", "program": "our DFT code", "known_error": "In our tests on over 100 crystals, our DFT code's and VASP's mean charges of an element differed by 0.01 e in the median, and by about 0.3 e at most, in perchlorates, where our DFT code's match a calculation with all the electrons."}, "notes": ["Sites are numbered by element in the order of the structure's list, and are given only where an element's atoms differ by 0.05 e or more.", "A Bader charge is not an oxidation state: in a salt it's usually smaller, and in an alloy it also counts how the atoms share the space.", "Our own script averages the atoms' charges, and gives any maximum of the density on a bond between two like atoms of a non-metal or metalloid to those atoms.", "Electrons between the atoms, as in an electride, count as an atom's unless the density has a maximum there.", "The values leave out spin–orbit coupling."], "structure": {"cell": {"a": 5.299, "c": 27.368}, "sites": [["Pt", "3a", 0, 0, 0], ["Pt", "18h", 0.1649, 0.8351, 0.7448], ["Ag", "6c", 0, 0, 0.1666], ["Ag", "6c", 0, 0, 0.3474], ["Ag", "6c", 0, 0, 0.45]], "relaxed_in": "r²SCAN", "starting_structure": "a calculated one from the Alexandria database"}, "values": {"mean_charges_e": {"Pt": -0.25, "Ag": 0.29}, "charges_of_unlike_sites_e": {"Pt1": -0.13, "Pt2": -0.27, "Ag1": 0.23, "Ag2": 0.37, "Ag3": 0.27}, "mean_basin_volumes_Å3": {"Pt": 17.4, "Ag": 16.7}}, "ground_state": {"method": "r²SCAN", "program": "our DFT code", "energy_above_hull_meV_per_atom": 66, "magnetic_order": "none"}, "run_times": {"this_property": ["Our DFT code, r²SCAN single point with Bader charges (13 atoms, 500 k-points): 61 s on 4 vCPUs (Intel Xeon)."]}}